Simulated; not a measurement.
{"formula": "RbEuZrF7", "space_group": "Cmcm", "property": "refractive index and optical absorption", "method": {"name": "r²SCAN by independent particles, moved to HSE06's gap, without excitons, local fields, phonons or spin–orbit coupling", "program": "dft", "known_error": "We have no test on magnets, and in our tests on 54 other crystals with direct gaps over 1.2 eV, it missed the refractive index measured below the gap by 3% on average."}, "notes": ["The onsets share the error of HSE06's gap. In our tests on three rock-salt chalcogenides of divalent europium, HSE06's gap was 1 to 1.5 eV narrower than the measured one, and we have no test on its other compounds.", "Coordinates of k are in the reciprocal axes of the conventional cell.", "The remaining notes are on the crystal's structure and ground state.", "r²SCAN can make the volume of a compound of divalent Eu 5% too small.", "r²SCAN puts europium's filled 4f states too high, so the real gap may be much wider than r²SCAN's.", "r²SCAN can choose the wrong magnetic order, or give one to a crystal that really has none."], "caution": "Some of these results are doubtful; see the notes after them.", "values": {"refractive_index_at_long_wavelengths": 1.56, "electronic_permittivity": 2.42, "refractive_index_at_589_nm": 1.69, "refractive_index_at_589_nm_by_polarisation": {"along a": 1.58, "along b": 1.59, "along c": 1.9}, "birefringence_at_long_wavelengths": 0.128, "birefringence_at_589_nm": 0.32, "abbe_number": null, "onset_of_direct_absorption_at_1_per_μm_eV": 2.53, "onset_above_band_gap_eV": 0.03, "onset_of_direct_absorption_at_10_per_μm_eV": 2.61, "direct_absorption_at_589_nm_per_μm": 0, "efficiency_of_an_ideal_solar_cell_0.5_μm_thick_by_direct_absorption_percent": 8.7}, "structure": {"cell": {"a": 7.203, "b": 11.366, "c": 8.781}, "sites": [["Rb", "4a", 0, 0, 0], ["Eu", "4c", 0, 0.3175, 0.25], ["Zr", "4c", 0, 0.7065, 0.25], ["F", "4c", 0, 0.5263, 0.25], ["F", "8f", 0, 0.2799, 0.5198], ["F", "8g", 0.1686, 0.859, 0.25], ["F", "8g", 0.2204, 0.152, 0.25]], "relaxed_in": "r²SCAN", "starting_structure": "a guess, made by putting other elements into another crystal's structure, and relaxing or resizing it with learned potentials"}, "ground_state": {"method": "r²SCAN", "program": "dft", "energy_above_hull_meV_per_atom": 23, "magnetic_order": "ferromagnetic", "kind_of_order_is_decided_in_this_method": false}, "notes_on_the_results": {"notes": ["Every transition is moved up by 2.00 eV, which makes the least direct gap 2.50 eV, as in HSE06. That is also its band gap.", "The transition across r²SCAN's least direct gap, at the zone-boundary point k = (0, 1, 0), is forbidden or nearly so: its Kane energy 2|p|²/m is under 0.01 eV. No transition at that point up to 3.0 eV higher has a mean Kane energy of 1 eV.", "Some polarisation reaches 1 per μm at 2.51 eV, and at 2.60 eV all of them do, a spread of 0.09 eV. By axis, it is first reached at 2.59 eV along a, 2.60 eV along b and 2.51 eV along c.", "Up to 10 eV, the mean ε₂, smoothed by 0.1 eV, has peaks of 3.7 at 2.7 eV, 0.30 at 4.3 eV, 0.44 at 5.2 eV and 0.18 at 7.1 eV.", "The mean index rises by 0.6141 from 656 to 486 nm, for an Abbe number of 1.1, which doesn't count, since the crystal absorbs at or near those wavelengths.", "Sunlight (AM1.5G) offers 6.2 mA/cm² above the band gap of 2.50 eV, of which a film 500 nm thick on a mirror, with no reflection at its front, absorbs 4.3. With only the radiative loss of a perfect absorber with that gap, a film's efficiency would be 8.7%. That is as uncertain as the absorption near the edge.", "The shift exceeds the gap that it corrects, so the strength of the absorption near the edge is uncertain. Where that absorption is strong, the index is uncertain too, even at long wavelengths. In a magnet one shift for all transitions is crude, and those within an ion's own shell, which colour many such crystals, are missing. r²SCAN misplaces the f levels of Eu, so the transitions from or to them are unreliable.", "The remaining notes are on the crystal's structure and ground state.", "The magnetic order is undecided, since the lowest states are too close to rank with confidence."]}, "run_times": {"this_property": ["HSE06 single point with band energies (20 atoms, 3×3×3 k-mesh, bands at 7 k-points, spin-polarised): 24 s on 16 vCPUs (AMD EPYC).", "r²SCAN single point with independent-particle optics (20 atoms, 180 k-points, 200 bands, k·p interpolation between the k-points, spin-polarised): 55 s on 16 vCPUs (AMD EPYC).", "r²SCAN single point with independent-particle optics (20 atoms, 180 k-points, 1 k-point for the optics, 62 empty bands, spin-polarised): 61 s on 16 vCPUs (Intel Xeon).", "Together these used 37 vCPU-minutes."]}}